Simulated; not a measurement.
{"series": "Guests at the coincidence interface of Cu(111) with W(110)", "what_changes": "the guest", "about": "These values are gathered from the members' own records, and the series may have further members that aren't given here. A pair of members is compared in the methods that have both. The methods disagree on it if two put it in opposite orders, each by more than any stated margin, and it's otherwise too close to tell if one is within that margin. Signs are counted likewise. A percentage is null where the mean size is within the margin. Agreement between methods doesn't show that they're right.", "quantities": [{"quantity": "segregation energy, in eV: the guest's lowest form at the interface less its lowest in the bulk, so negative where it's bound", "methods_and_checks": [{"for": ["H", "C", "O", "Mg", "Al", "S", "Cl", "Ti", "Ru", "Ag", "Sn"], "about": "r²SCAN relaxations, from a learned potential's search, with the other methods as single points on those structures, scaled to their own lattices. They're at 0 K, with one guest in a small periodic cell. In our tests on 6 cases at interfaces, twice the area moved the lowest segregation energy by 0.04 eV on average (8% of the mean size, and at most 0.11 eV), and the change in the work of separation by 0.07 eV on average (8% of the mean size, and at most 0.18 eV). Harder searches on other potentials found a form over 0.05 eV lower, in the bulk or at the interface, in none of 20 random cases, and on the faces in 4 of 20. None of those tests had a compound wire or SiO2. Too few measurements could be compared to pass or fail our segregation energies at interfaces. Against the only one, a loosely measured enthalpy at Al's interface with Al₂O₃, r²SCAN bound the guest too weakly, by 57% of the measured size."}, {"for": ["Mn"], "about": "r²SCAN relaxations, from a learned potential's search, with the other methods as single points on those structures, scaled to their own lattices. They're at 0 K, with one guest in a small periodic cell. In our tests on 6 cases at interfaces, twice the area moved the lowest segregation energy by 0.04 eV on average (8% of the mean size, and at most 0.11 eV), and the change in the work of separation by 0.07 eV on average (8% of the mean size, and at most 0.18 eV). Harder searches on other potentials found a form over 0.05 eV lower, in the bulk or at the interface, in none of 20 random cases, and on the faces in 4 of 20. None of those tests had a compound wire or SiO2. Too few measurements could be compared to pass or fail our segregation energies at interfaces. Against the only one, a loosely measured enthalpy at Al's interface with Al₂O₃, r²SCAN bound the guest too weakly, by 57% of the measured size."}], "members": [{"member": "H", "r²SCAN": -0.3, "PBEsol": -0.27, "RPBE": -0.36}, {"member": "C", "r²SCAN": -1.92, "PBEsol": -1.86, "RPBE": -1.96}, {"member": "O", "r²SCAN": -1.5, "PBEsol": -1.56, "RPBE": -1.56}, {"member": "Mg", "r²SCAN": -0.1, "PBEsol": -0.1}, {"member": "Al", "r²SCAN": -0.2, "PBEsol": -0.13, "RPBE": -0.23}, {"member": "S", "r²SCAN": -0.58, "PBEsol": -0.6, "RPBE": -0.64}, {"member": "Cl", "r²SCAN": -0.2, "PBEsol": -0.29, "RPBE": -0.28}, {"member": "Ti", "r²SCAN": -0.55, "PBEsol": -0.47, "RPBE": -0.58}, {"member": "Mn", "r²SCAN": -0.14, "PBEsol": -0.25, "RPBE": -0.21}, {"member": "Ru", "r²SCAN": -1.02, "PBEsol": -0.96, "RPBE": -1.0}, {"member": "Ag", "r²SCAN": -0.07, "PBEsol": -0.07, "RPBE": -0.17}, {"member": "Sn", "r²SCAN": -0.24, "RPBE": -0.35}]}, {"quantity": "change in the ideal work of separation, in eV for each guest, when the interface is parted into two free faces, with the guest on the face of the wire", "methods_and_checks": [{"for": ["H", "C", "O", "Mg", "Al", "S", "Cl", "Ti", "Ru", "Ag", "Sn"], "about": "r²SCAN relaxations, from a learned potential's search, with the other methods as single points on those structures, scaled to their own lattices. They're at 0 K, with one guest in a small periodic cell. In our tests on 6 cases at interfaces, twice the area moved the lowest segregation energy by 0.04 eV on average (8% of the mean size, and at most 0.11 eV), and the change in the work of separation by 0.07 eV on average (8% of the mean size, and at most 0.18 eV). Harder searches on other potentials found a form over 0.05 eV lower, in the bulk or at the interface, in none of 20 random cases, and on the faces in 4 of 20. None of those tests had a compound wire or SiO2. This sort missed its lab check, of the sign of a guest's effect on adhesion. With the guest in the lowest form that counted on either face, r²SCAN (in some cases r²SCAN+rVV10) had the right sign in 12 of 13 cases where it lowers a measured adhesion, and in 6 of 11 where it raises one (3 of 11 before we found values on oxides' faces unsound, and stopped counting them). With the guest kept on the wire's face those were 9 of 13 and 9 of 11. Most of the measurements are loose, and a bare face can be far more reactive than a real one."}, {"for": ["Mn"], "about": "r²SCAN relaxations, from a learned potential's search, with the other methods as single points on those structures, scaled to their own lattices. They're at 0 K, with one guest in a small periodic cell. In our tests on 6 cases at interfaces, twice the area moved the lowest segregation energy by 0.04 eV on average (8% of the mean size, and at most 0.11 eV), and the change in the work of separation by 0.07 eV on average (8% of the mean size, and at most 0.18 eV). Harder searches on other potentials found a form over 0.05 eV lower, in the bulk or at the interface, in none of 20 random cases, and on the faces in 4 of 20. None of those tests had a compound wire or SiO2. This sort missed its lab check, of the sign of a guest's effect on adhesion. With the guest in the lowest form that counted on either face, r²SCAN (in some cases r²SCAN+rVV10) had the right sign in 12 of 13 cases where it lowers a measured adhesion, and in 6 of 11 where it raises one (3 of 11 before we found values on oxides' faces unsound, and stopped counting them). With the guest kept on the wire's face those were 9 of 13 and 9 of 11. Most of the measurements are loose, and a bare face can be far more reactive than a real one."}], "members": [{"member": "H", "note": "The clean Cu parts more easily within itself, so this isn't where the joint would break, and its own atoms may also gain by staying on the other face.", "r²SCAN": -0.45, "PBEsol": -0.39, "RPBE": -0.29}, {"member": "C", "note": "The clean Cu parts more easily within itself, so this isn't where the joint would break, and its own atoms may also gain by staying on the other face.", "r²SCAN": 1.61, "PBEsol": 1.55, "RPBE": 1.72}, {"member": "O", "note": "The clean Cu parts more easily within itself, so this isn't where the joint would break, and its own atoms may also gain by staying on the other face.", "r²SCAN": -0.4, "PBEsol": -0.47, "RPBE": -0.28}, {"member": "Mg", "note": "The clean Cu parts more easily within itself, so this isn't where the joint would break, and its own atoms may also gain by staying on the other face.", "r²SCAN": -0.51, "PBEsol": -0.55, "RPBE": -0.21}, {"member": "Al", "note": "The clean Cu parts more easily within itself, so this isn't where the joint would break, and its own atoms may also gain by staying on the other face.", "r²SCAN": 0.03, "PBEsol": -0.05, "RPBE": 0.21}, {"member": "S", "note": "The clean Cu parts more easily within itself, so this isn't where the joint would break, and its own atoms may also gain by staying on the other face.", "r²SCAN": -1.66, "PBEsol": -1.39, "RPBE": -1.38}, {"member": "Cl", "note": "The clean Cu parts more easily within itself, so this isn't where the joint would break, and its own atoms may also gain by staying on the other face.", "r²SCAN": -3.63, "PBEsol": -3.31, "RPBE": -3.16}, {"member": "Ti", "note": "The clean Cu parts more easily within itself, so this isn't where the joint would break, and its own atoms may also gain by staying on the other face.", "r²SCAN": 0.44, "PBEsol": 0.37, "RPBE": 0.48}, {"member": "Mn", "note": "The clean Cu parts more easily within itself, so this isn't where the joint would break, and its own atoms may also gain by staying on the other face.", "r²SCAN": 0.01, "PBEsol": 0.32, "RPBE": 0.28}, {"member": "Ru", "note": "The clean Cu parts more easily within itself, so this isn't where the joint would break, and its own atoms may also gain by staying on the other face.", "r²SCAN": 1.15, "PBEsol": 1.1, "RPBE": 1.13}, {"member": "Ag", "note": "The clean Cu parts more easily within itself, so this isn't where the joint would break, and its own atoms may also gain by staying on the other face.", "r²SCAN": -0.53, "PBEsol": -0.48, "RPBE": -0.36}, {"member": "Sn", "note": "The clean Cu parts more easily within itself, so this isn't where the joint would break, and its own atoms may also gain by staying on the other face.", "r²SCAN": -1.28, "PBEsol": -1.27, "RPBE": -0.86}], "agreement": {"margin": 0.05, "PBEsol against r²SCAN": {"on_each_member's_sign": {"agree": 10, "disagree": 0, "too_close_to_tell": 2}, "on_each_pair's_order": {"agree": 61, "disagree": 0, "too_close_to_tell": 5}, "mean_difference": 0.0542, "mean_absolute_difference_as_percent_of_the_mean_size": 11.9, "mean_absolute_difference_in_changes_between_members_as_percent_of_their_mean_size": 11.2}, "RPBE against r²SCAN": {"on_each_member's_sign": {"agree": 10, "disagree": 0, "too_close_to_tell": 2}, "on_each_pair's_order": {"agree": 61, "disagree": 2, "too_close_to_tell": 3}, "mean_difference": 0.208, "mean_absolute_difference_as_percent_of_the_mean_size": 21.7, "mean_absolute_difference_in_changes_between_members_as_percent_of_their_mean_size": 11.4}}}, {"quantity": "change in the ideal work of separation, in eV for each guest, when the interface is parted into two free faces, with the guest on the face of the other material", "methods_and_checks": [{"for": ["H", "C", "O", "Mg", "Al", "S", "Cl", "Ti", "Ru", "Ag", "Sn"], "about": "r²SCAN relaxations, from a learned potential's search, with the other methods as single points on those structures, scaled to their own lattices. They're at 0 K, with one guest in a small periodic cell. In our tests on 6 cases at interfaces, twice the area moved the lowest segregation energy by 0.04 eV on average (8% of the mean size, and at most 0.11 eV), and the change in the work of separation by 0.07 eV on average (8% of the mean size, and at most 0.18 eV). Harder searches on other potentials found a form over 0.05 eV lower, in the bulk or at the interface, in none of 20 random cases, and on the faces in 4 of 20. None of those tests had a compound wire or SiO2. This sort missed its lab check, of the sign of a guest's effect on adhesion. With the guest in the lowest form that counted on either face, r²SCAN (in some cases r²SCAN+rVV10) had the right sign in 12 of 13 cases where it lowers a measured adhesion, and in 6 of 11 where it raises one (3 of 11 before we found values on oxides' faces unsound, and stopped counting them). With the guest kept on the wire's face those were 9 of 13 and 9 of 11. Most of the measurements are loose, and a bare face can be far more reactive than a real one."}, {"for": ["Mn"], "about": "r²SCAN relaxations, from a learned potential's search, with the other methods as single points on those structures, scaled to their own lattices. They're at 0 K, with one guest in a small periodic cell. In our tests on 6 cases at interfaces, twice the area moved the lowest segregation energy by 0.04 eV on average (8% of the mean size, and at most 0.11 eV), and the change in the work of separation by 0.07 eV on average (8% of the mean size, and at most 0.18 eV). Harder searches on other potentials found a form over 0.05 eV lower, in the bulk or at the interface, in none of 20 random cases, and on the faces in 4 of 20. None of those tests had a compound wire or SiO2. This sort missed its lab check, of the sign of a guest's effect on adhesion. With the guest in the lowest form that counted on either face, r²SCAN (in some cases r²SCAN+rVV10) had the right sign in 12 of 13 cases where it lowers a measured adhesion, and in 6 of 11 where it raises one (3 of 11 before we found values on oxides' faces unsound, and stopped counting them). With the guest kept on the wire's face those were 9 of 13 and 9 of 11. Most of the measurements are loose, and a bare face can be far more reactive than a real one."}], "members": [{"member": "H", "note": "The clean Cu parts more easily within itself, so this isn't where the joint would break, and its own atoms may also gain by staying on the other face.", "r²SCAN": -0.91, "PBEsol": -0.82, "RPBE": -0.8}, {"member": "C", "note": "The clean Cu parts more easily within itself, so this isn't where the joint would break, and its own atoms may also gain by staying on the other face.", "r²SCAN": -1.01, "PBEsol": -0.88, "RPBE": -0.87}, {"member": "O", "note": "The clean Cu parts more easily within itself, so this isn't where the joint would break, and its own atoms may also gain by staying on the other face.", "r²SCAN": -2.8, "PBEsol": -2.91, "RPBE": -2.67}, {"member": "Mg", "note": "The clean Cu parts more easily within itself, so this isn't where the joint would break, and its own atoms may also gain by staying on the other face.", "r²SCAN": -0.45, "PBEsol": -0.47}, {"member": "Al", "note": "The clean Cu parts more easily within itself, so this isn't where the joint would break, and its own atoms may also gain by staying on the other face.", "r²SCAN": 0.48, "PBEsol": 0.45}, {"member": "S", "note": "The clean Cu parts more easily within itself, so this isn't where the joint would break, and its own atoms may also gain by staying on the other face.", "r²SCAN": -3.37, "PBEsol": -3.09, "RPBE": -3.12}, {"member": "Cl", "note": "The clean Cu parts more easily within itself, so this isn't where the joint would break, and its own atoms may also gain by staying on the other face.", "r²SCAN": -4.29, "PBEsol": -4.09, "RPBE": -3.89}, {"member": "Ti", "note": "The clean Cu parts more easily within itself, so this isn't where the joint would break, and its own atoms may also gain by staying on the other face.", "r²SCAN": 0.24, "PBEsol": 0.45}, {"member": "Mn", "note": "The clean Cu parts more easily within itself, so this isn't where the joint would break, and its own atoms may also gain by staying on the other face.", "r²SCAN": 0.05, "PBEsol": 0.41}, {"member": "Ru", "note": "The clean Cu parts more easily within itself, so this isn't where the joint would break, and its own atoms may also gain by staying on the other face.", "r²SCAN": 0.02, "PBEsol": 0.17}, {"member": "Ag", "note": "The clean Cu parts more easily within itself, so this isn't where the joint would break, and its own atoms may also gain by staying on the other face.", "r²SCAN": -0.55, "PBEsol": -0.46}, {"member": "Sn", "note": "The clean Cu parts more easily within itself, so this isn't where the joint would break, and its own atoms may also gain by staying on the other face.", "r²SCAN": -1.39, "PBEsol": -1.31}]}]}